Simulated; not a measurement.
{"formula": "NiCo(TeO3)2", "space_group": "C2", "property": "Bader charges", "method": {"name": "r²SCAN+U (U = 2.4 eV on Ni and 2.3 eV on Co), with Bader's analysis of the density", "program": "our DFT code", "known_error": "In our tests on over 100 crystals, our DFT code's and VASP's mean charges of an element differed by 0.01 e in the median, and by about 0.3 e at most, in perchlorates, where our DFT code's match a calculation with all the electrons."}, "notes": ["A Bader charge is not an oxidation state: in a salt it's usually smaller, and in an alloy it also counts how the atoms share the space.", "Our own script averages the atoms' charges, and gives any maximum of the density on a bond between two like atoms of a non-metal or metalloid to those atoms.", "The values leave out spin–orbit coupling.", "The remaining notes are on the crystal's structure and ground state.", "In our tests on oxides, the gap in r²SCAN with a U missed measured ones by 0.5 eV on average, and was about as often too wide as too narrow.", "r²SCAN+U can choose the wrong magnetic order, or give one to a crystal that really has none."], "structure": {"cell": {"a": 9.413, "b": 6.586, "c": 5.826, "beta": 127.56}, "sites": [["Ni", "2a", 0, 0, 0], ["Co", "2b", 0, 0.5864, 0.5], ["Te", "4c", 0.2329, 0.1677, 0.7704], ["O", "4c", 0.0406, 0.2022, 0.7845], ["O", "4c", 0.071, 0.7484, 0.839], ["O", "4c", 0.2325, 0.443, 0.6734]], "relaxed_in": "r²SCAN+U (U = 2.4 eV on Ni and 2.3 eV on Co)", "starting_structure": "a calculated one from the Alexandria database"}, "values": {"mean_charges_e": {"Ni": 1.36, "Co": 1.4, "Te": 2.34, "O": -1.24}, "mean_basin_volumes_Å3": {"Ni": 9.2, "Co": 11.3, "Te": 18.9, "O": 14.2}}, "ground_state": {"method": "r²SCAN+U", "program": "our DFT code", "energy_above_hull_meV_per_atom": 46, "magnetic_order": "ferrimagnetic"}, "run_times": {"this_property": ["Our DFT code, r²SCAN+U single point with Bader charges (10 atoms, 294 k-points, spin-polarised): 37 s on 16 vCPUs (AMD EPYC)."]}}